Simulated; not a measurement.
{"formula": "MgS", "space_group": "R3m", "property": "doping limits", "method": {"name": "r²SCAN supercells of the charged native defects, at one k-point, corrected for their size, and set against HSE06's band edges", "program": "VASP 6.6.1, with our DFT code for the band edges and the permittivity, and pydefect 0.10.1 for the correction", "known_error": "Where two crystals' limits differed by 0.75 eV or more, the one with the lower value had reached the higher measured carrier density in 26 of 26 p-type pairs, mostly against three oxides, and 36 of 47 n-type ones, and in wide gaps the limits can be too hopeful by 0.7 eV or more."}, "notes": ["The limits are from vacancies of Mg and S; interstitial Mg and S; the antisites S on Mg and Mg on S. Net charges are in brackets, with any spin. With its electrons paired, each is taken at its usual charges, or, if it has none, at growing charges of both signs, up to one that is too great for it, and beyond 4 only as far as its ions' full charges lead. Unpaired electrons are tried where one of those states has a level for them. A listed state needn't be the defect's stable one anywhere in the gap, and at a high charge may include carriers that the host traps beside it. The supercell has 48 atoms, and its images lie 10.6 Å apart. There, at one mean-value k-point, away from Γ, VASP relaxed 78 defect structures with PBEsol, and then, with r²SCAN, each defect's best at each charge that it held. A relaxation stops, often at its first step in the second functional, once it is predicted to gain under 4 meV more in the first or 8 meV in the second, and that gain is counted. One that runs out of steps may have up to 50 meV left. The size correction (after Kumagai and Oba) uses a static permittivity of 6.2 to 6.5 by axis.", "A limit is the Fermi level at which the first of these native defects costs nothing, and says nothing of whether a dopant dissolves or is shallow.", "The remaining notes are on the crystal's structure and ground state.", "The gap in r²SCAN is typically 20 to 30% too narrow, by our tests."], "values": {"host_band_gap_eV": 4.53, "p_type_limit_above_valence_band_eV": 0.47, "n_type_limit_below_conduction_band_eV": -0.55, "growth_for_these_limits": "the best for each doping"}, "structure": {"cell": {"a": 4.019, "c": 29.198}, "sites": [["Mg", "3a", 0, 0, 0], ["Mg", "3a", 0, 0, 0.2217], ["Mg", "3a", 0, 0, 0.4442], ["S", "3a", 0, 0, 0.084], ["S", "3a", 0, 0, 0.306], ["S", "3a", 0, 0, 0.5282]], "relaxed_in": "r²SCAN", "starting_structure": "a calculated one from the Alexandria database"}, "ground_state": {"method": "r²SCAN", "program": "our DFT code", "energy_above_hull_meV_per_atom": 26, "magnetic_order": "none"}, "notes_on_the_results": {"notes": ["Aligned by the mean electrostatic potential, HSE06's valence-band top lies 0.44 eV below r²SCAN's, and its conduction-band bottom 0.04 eV below r²SCAN's, whose gap is 4.13 eV with the supercell's settings. The chemical potentials are bounded by the crystal's competing phases, calculated in our DFT code with r²SCAN at 0 K. Any lower form of its own formula is ignored.", "p-type limit: 0.47 eV, counted from the valence-band top into the gap. With the Fermi level there, interstitial Mg (2+) costs nothing. This is in the growth that favours p-type doping most, with chemical potentials, counted from the elements at 0 K, of −3.26 eV for Mg and −0.04 eV for S, in equilibrium with solid MgS₂ (structure by analogy). The limit depends on how stable solid MgS₂ really is, for which only a predicted structure was used.", "In that growth, with the Fermi level at the valence-band top, the formation energies, in the order in which the donors would pin it, are −0.94 eV for interstitial Mg (2+), −0.08 eV for the S vacancy (2+), 0.50 eV for Mg on S (4+), 0.92 eV for S on Mg (3+, spin 1/2), 0.68 eV for S on Mg (2+), 2.14 eV for S on Mg (4+), 1.71 eV for Mg on S (3+, spin 1/2), 1.20 eV for S on Mg (+, spin 1/2), 2.92 eV for Mg on S (2+), 2.33 eV for the S vacancy (+, spin 1/2), 2.74 eV for interstitial Mg (+, spin 1/2) and 6.59 eV for Mg on S (+, spin 1/2). Where a defect costs more at a greater charge, by these energies it never takes that charge with the Fermi level in the gap. Interstitial Mg (2+) has 6 S at 2.56 to 2.79 Å and 3 Mg at 2.91 Å.", "n-type limit: −0.55 eV, counted from the conduction-band bottom into the gap, and so inside the band. Only with the Fermi level there would the Mg vacancy (2−) cost nothing. In a gap this wide, the error in that edge leaves it open whether n-type doping is hindered. This is in the growth that favours n-type doping most, with chemical potentials, counted from the elements at 0 K, of 0.00 eV for Mg and −3.30 eV for S, in equilibrium with elemental Mg.", "In that growth, with the Fermi level at the conduction-band bottom, the formation energies, in the order in which the acceptors would pin it, are 1.10 eV for the Mg vacancy (2−), 2.11 eV for the S vacancy (2−), 2.14 eV for interstitial S (2−), 5.15 eV for S on Mg (4−), 1.48 eV for the S vacancy (−, spin 1/2), 6.71 eV for Mg on S (4−), 5.34 eV for Mg on S (3−, spin 1/2), 5.51 eV for S on Mg (3−, spin 1/2), 4.36 eV for Mg on S (2−), 5.25 eV for S on Mg (2−), 3.57 eV for the Mg vacancy (−, spin 1/2), 3.82 eV for Mg on S (−, spin 1/2), 4.01 eV for interstitial S (−, spin 1/2) and 7.07 eV for S on Mg (−, spin 1/2). Where a defect costs more at a greater charge, by these energies it never takes that charge with the Fermi level in the gap. For a lower form of S on Mg (4−) there is only a rough estimate from PBEsol, by which it would pin the Fermi level later. Around the Mg vacancy (2−), its 4 nearest S (at first 2.45 Å away) move about 0.05 Å outwards.", "HSE06 often falls short in a gap this wide. DD-RSH-CAM, a hybrid whose exact exchange follows the crystal's screening in r²SCAN, puts the band edges 5.6 eV apart, by our DFT code and without spin–orbit coupling. With its edges in place of HSE06's, the same defects would give a p-type limit of 1.17 eV and an n-type limit of −0.18 eV. In our tests on four oxides and nitrides, published n-type limits lay within about 0.2 eV of DD-RSH-CAM's, and three p-type ones between the two hybrids'.", "The remaining notes are on the crystal's structure and ground state.", "The crystal lies 26 meV per atom above another structure of this formula, a measured one (COD 9008672) in space group Fm-3m."]}, "run_times": {"this_property": ["Our DFT code, r²SCAN single point (6 atoms, 100 k-points): 4 s on 4 vCPUs (AMD EPYC).", "Our DFT code, HSE06 single point with band energies (6 atoms, 49 k-points, bands at 1 k-point): 17 s on 16 vCPUs (AMD EPYC).", "Our DFT code, r²SCAN single point with band energies (6 atoms, 147 k-points, bands at 4 k-points): 5 s on 4 vCPUs (AMD EPYC).", "Our DFT code, r²SCAN DFPT Γ-point phonons, permittivity and Born charges with their ground state (6 atoms, 100 k-points, further k-points of its own for the field's response): 11 s on 16 vCPUs (AMD EPYC).", "pydefect, finite-size charge corrections, 104 runs: 2 to 3 s each on 4 vCPUs, summing to 4.0 min.", "Our DFT code, r²SCAN DFPT permittivity and Born charges with their ground state (6 atoms, 100 k-points, further k-points of its own for the field's response): 22 s on 4 vCPUs (AMD EPYC).", "Our DFT code, RPA@r²SCAN dielectric matrix at one q-point with its ground state (6 atoms, 4 k-points, 1,222 empty bands, 150 eV screening cutoff): 11 s on 16 vCPUs (AMD EPYC).", "Our DFT code, DD-RSH-CAM single point (6 atoms, 49 k-points): 18 s on 16 vCPUs (AMD EPYC).", "Our DFT code, DD-RSH-CAM's screened stand-in single point with band energies (6 atoms, 49 k-points, bands at 1 k-point): 23 s on 16 vCPUs (AMD EPYC).", "Its runs, timed or not, include those on the perfect crystal, and any on an element, but not those behind its hull of competing phases."]}}